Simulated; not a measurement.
{"formula": "Gd2MgRhO6", "space_group": "P2_1/c", "property": "electric field gradients and quadrupole couplings", "method": {"name": "r²SCAN", "program": "dft", "known_error": "In our tests on 74 crystals, none a known magnet or with a U, 83 quadrupole couplings lay typically 10% from the measured ones, but small ones can be far off, and in four salts with nearly degenerate d orbitals Fe's Mössbauer splittings were mostly 1.6 to 3 times too large."}, "notes": ["The gradients are for atoms at rest. Vzz is the tensor's principal value of largest size. A coupling is the size of eQVzz/h, for the isotope's tabulated quadrupole moment Q (Stone, IAEA, INDC(NDS)-0833, 2021). A site's number counts its element's sites in the structure's order.", "Spin–orbit coupling is left out, which can move the gradients at and beside Gd. In our tests it moved some heavy elements' by next to nothing, and Bi's in Bi₂Se₃ by over half.", "The gradient at Gd is less sure than the known error says: in our tests on three metals, Gd's was 0.4 to 1.6 times the measured one.", "The gradients are those of the magnetic state, whose order, uneven filling of the orbitals or slight distortion can give a site a gradient or an asymmetry that the structure's symmetry forbids. Where it makes a site's atoms differ, the largest is given. An NQR line leaves out the hyperfine field of that order, which would split it.", "The remaining notes are on the crystal's structure and ground state.", "Without a U, r²SCAN can turn an insulating oxide or halide with moments into a metal.", "r²SCAN can give a metal moments that are too large, or that the real one lacks, and can choose the wrong order."], "caution": "Some of these results are doubtful; see the notes after them.", "values": {"sites": {"Gd": {"Vzz_1e21_V_per_m2": -13.0, "asymmetry": 0.24, "isotope": "155Gd", "quadrupole_coupling_size_MHz": 401, "highest_NQR_line_MHz": 202}, "Mg": {"Vzz_1e21_V_per_m2": 0.59, "asymmetry": 0.28, "Vzz_axis": "towards a neighbouring O", "isotope": "25Mg", "quadrupole_coupling_size_MHz": 2.83, "highest_NQR_line_MHz": 0.837}, "Rh": {"Vzz_1e21_V_per_m2": -16.1, "asymmetry": 0.2}, "O1": {"Vzz_1e21_V_per_m2": 7.25, "asymmetry": 0.31, "isotope": "17O", "quadrupole_coupling_size_MHz": 4.49, "highest_NQR_line_MHz": 1.32}, "O2": {"Vzz_1e21_V_per_m2": 8.11, "asymmetry": 0.36, "isotope": "17O", "quadrupole_coupling_size_MHz": 5.02, "highest_NQR_line_MHz": 1.47}, "O3": {"Vzz_1e21_V_per_m2": 7.68, "asymmetry": 0.57, "isotope": "17O", "quadrupole_coupling_size_MHz": 4.75, "highest_NQR_line_MHz": 1.35}}}, "structure": {"cell": {"a": 5.353, "b": 5.666, "c": 9.352, "beta": 125.17}, "sites": [["Gd", "4e", 0.2684, 0.0687, 0.7478], ["Mg", "2a", 0, 0, 0], ["Rh", "2d", 0.5, 0, 0.5], ["O", "4e", 0.1462, 0.0344, 0.2535], ["O", "4e", 0.2495, 0.6973, 0.0562], ["O", "4e", 0.3699, 0.2038, 0.0557]], "relaxed_in": "r²SCAN", "starting_structure": "a guess, made by putting other elements into another crystal's structure, and relaxing or resizing it with learned potentials"}, "ground_state": {"method": "r²SCAN", "program": "dft", "energy_above_hull_meV_per_atom": 2, "magnetic_order": "ferrimagnetic", "kind_of_order_is_decided_in_this_method": false}, "notes_on_the_results": {"notes": ["At Gd, Rh, O1, O2 and O3, a coarser mesh of k-points may change the gradient by up to a quarter, or by 0.04 × 10²¹ V/m² where it is small.", "The remaining notes are on the crystal's structure and ground state.", "The magnetic order is undecided, since the lowest states are too close to rank with confidence.", "The gap depends on the order: in r²SCAN and on the same k-points, another state, with opposed spins and no net moment, has a gap of 0.24 eV.", "The ground state leaves out spin–orbit coupling, which is strong on Rh, and can change or remove the moments, and with them the order and any gap."]}, "run_times": {"this_property": ["r²SCAN single point with electric field gradients, 2 runs (20 atoms, spin-polarised): 2.1 min (378 k-points) and 5.6 min (768 k-points) on 16 vCPUs (Intel Xeon)."]}}